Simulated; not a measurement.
{"formula": "C11H19N4O4P", "space_group": "P-1", "property": "Bader charges", "method": {"name": "r²SCAN+rVV10, with Bader's analysis of the density", "program": "our DFT code", "known_error": "In our tests on over 100 crystals, our DFT code's and VASP's mean charges of an element differed by 0.01 e in the median, and by about 0.3 e at most, in perchlorates, where our DFT code's match a calculation with all the electrons."}, "notes": ["Sites are numbered by element in the order of the structure's list, and are given only where an element's atoms differ by 0.05 e or more.", "A Bader charge is not an oxidation state: in a salt it's usually smaller, and in an alloy it also counts how the atoms share the space.", "Our own script averages the atoms' charges, and gives any maximum of the density on a bond between two like atoms of a non-metal or metalloid to those atoms.", "The remaining notes are on the crystal's structure and ground state.", "In a crystal of molecules, the gap in r²SCAN+rVV10 was typically 35 to 45% narrower than by G₀W₀ in our tests."], "values": {"mean_charges_e": {"C": 0.18, "H": 0.2, "P": 3.87, "O": -1.52, "N": -0.86}, "charges_of_unlike_sites_e": {"C1": -0.01, "C2": 0.03, "C3": -0.01, "C4": 0.05, "C5": 0.45, "C6": 0.47, "C7": 0.47, "C8": -0.01, "C9": 0.51, "C10": 0.0, "C11": -0.02, "H1": 0.08, "H2": 0.08, "H3": 0.06, "H4": 0.04, "H5": 0.05, "H6": 0.54, "H7": 0.05, "H8": 0.65, "H9": 0.06, "H10": 0.06, "H11": 0.04, "H12": 0.58, "H13": 0.04, "H14": 0.05, "H15": 0.58, "H16": 0.05, "H17": 0.67, "H18": 0.05, "H19": 0.02, "O1": -1.5, "O2": -1.55, "O3": -1.49, "O4": -1.54, "N1": -0.9, "N2": -0.8, "N3": -0.88, "N4": -0.88}, "mean_basin_volumes_Å3": {"C": 9.2, "H": 5.3, "P": 2.8, "O": 17.7, "N": 12.9}}, "structure": {"cell": {"a": 7.536, "b": 10.163, "c": 10.248, "alpha": 115.68, "beta": 104.91, "gamma": 95.8}, "sites": [["C", "2i", 0.02, 0.2779, 0.4414], ["C", "2i", 0.0471, 0.2013, 0.6547], ["C", "2i", 0.0756, 0.5712, 0.2253], ["C", "2i", 0.1086, 0.7387, 0.2915], ["C", "2i", 0.0921, 0.538, 0.8726], ["C", "2i", 0.099, 0.2077, 0.5358], ["C", "2i", 0.1695, 0.1294, 0.7112], ["C", "2i", 0.1836, 0.0952, 0.8393], ["C", "2i", 0.2105, 0.4905, 0.2491], ["C", "2i", 0.2857, 0.5275, 0.9415], ["C", "2i", 0.415, 0.5499, 0.3423], ["H", "2i", 0.0454, 0.0733, 0.8505], ["H", "2i", 0.0404, 0.2261, 0.3305], ["H", "2i", 0.1311, 0.7324, 0.5766], ["H", "2i", 0.1281, 0.7736, 0.2077], ["H", "2i", 0.0894, 0.3981, 0.5002], ["H", "2i", 0.1507, 0.7745, 0.9636], ["H", "2i", 0.2424, 0.7911, 0.3883], ["H", "2i", 0.1888, 0.2038, 0.1698], ["H", "2i", 0.2774, 0.1899, 0.948], ["H", "2i", 0.2405, -0.003, 0.8223], ["H", "2i", 0.2802, 0.4453, 0.983], ["H", "2i", 0.3213, 0.1194, 0.4464], ["H", "2i", 0.3589, 0.4925, 0.8572], ["H", "2i", 0.3697, 0.6369, 0.0373], ["H", "2i", 0.3903, 0.0327, 0.6349], ["H", "2i", 0.4366, 0.6239, 0.4635], ["H", "2i", 0.432, 0.8557, 0.9133], ["H", "2i", 0.483, 0.4578, 0.3321], ["H", "2i", 0.486, 0.6176, 0.3032], ["P", "2i", 0.3961, 0.0587, 0.1899], ["O", "2i", 0.2017, 0.1023, 0.1701], ["O", "2i", 0.3724, 0.9038, 0.0597], ["O", "2i", 0.46, 0.8194, 0.8137], ["O", "2i", 0.4661, 0.0696, 0.3485], ["N", "2i", 0.0523, 0.6721, 0.9018], ["N", "2i", 0.1309, 0.3427, 0.1708], ["N", "2i", 0.2432, 0.141, 0.5221], ["N", "2i", 0.287, 0.0953, 0.6292]], "relaxed_in": "r²SCAN+rVV10", "starting_structure": "a measured one from the Crystallography Open Database"}, "ground_state": {"method": "r²SCAN+rVV10", "program": "our DFT code", "energy_above_hull_meV_per_atom": 145, "magnetic_order": "none"}, "notes_on_the_results": {"notes": ["The remaining notes are on the crystal's structure and ground state.", "Its volume ends 6% smaller than in the measured structure from which it began. The calculation leaves out thermal and zero-point expansion."]}, "run_times": {"this_property": ["Our DFT code, r²SCAN+rVV10 single point with Bader charges (78 atoms, 72 k-points): 36 s on 16 vCPUs (AMD EPYC)."]}}